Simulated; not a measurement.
{"material": "amorphous As₄₆Te₅₄", "nominal_atomic_percent": {"As": 46.0, "Te": 54.0}, "how_its_cells_were_made": "A learned potential (a NEP) cooled 6 melts of about 100 atoms (starting temperature 1200 K) at 0.7 K/ps, under 0.3 GPa, and another, PET-MAD, annealed them. VASP, in r²SCAN+rVV10 without spin, then relaxed each glass's atoms and volume at 0 K. The melts were cooled under a load, which was chosen to bring six trial glasses near their measured densities. So fast a quench leaves more disorder than a real glass has, and the composition may really crystallise or unmix.", "cell": "Number 5 of 6. One cell's values scatter about the glass's.", "atoms_in_the_cell": {"As": 46, "Te": 54}, "structure": {"method": "A learned potential's quench, last relaxed in r²SCAN+rVV10 by our DFT code.", "cubic_cell_side_angstrom": 14.846, "positions_angstrom": {"As": [[8.39, 3.27, 0.14], [10.39, 2.01, 14.2], [7.28, 8.78, 14.58], [4.47, 10.89, 11.69], [14.78, 8.58, 10.73], [1.61, 14.12, 14.24], [13.6, 0.76, 7.73], [7.68, 3.49, 12.26], [4.0, 13.52, 14.48], [14.65, 6.29, 2.85], [3.22, 0.97, 0.2], [7.21, 11.91, 9.73], [6.9, 5.81, 12.32], [7.99, 3.64, 9.75], [5.36, 2.48, 12.26], [3.95, 8.64, 5.99], [13.37, 2.42, 11.96], [6.13, 8.97, 3.61], [1.38, 13.19, 1.67], [5.1, 8.0, 13.63], [13.98, 10.79, 11.63], [1.9, 9.05, 13.19], [2.45, 0.42, 2.57], [3.96, 10.15, 14.04], [10.93, 7.33, 4.22], [2.86, 11.37, 4.71], [5.97, 8.85, 7.42], [10.78, 7.82, 6.65], [12.31, 9.34, 3.87], [12.68, 14.83, 4.1], [12.02, 8.66, 13.15], [7.24, 6.04, 9.83], [13.18, 7.39, 7.14], [10.29, 13.36, 7.73], [0.7, 4.53, 9.32], [8.69, 6.9, 13.63], [4.27, 7.03, 0.9], [1.02, 7.74, 4.49], [14.11, 9.1, 5.59], [4.19, 4.68, 12.6], [7.33, 1.76, 3.39], [4.52, 2.63, 5.97], [11.23, 7.61, 0.45], [7.01, 14.54, 6.28], [13.65, 12.58, 4.63], [7.6, 8.57, 5.55]], "Te": [[1.31, 12.16, 11.12], [1.71, 2.15, 8.98], [3.77, 7.91, 10.14], [10.91, 13.59, 11.09], [12.72, 9.09, 9.14], [4.72, 5.41, 9.35], [5.73, 2.29, 9.6], [4.3, 6.33, 4.8], [10.05, 9.85, 1.21], [4.94, 4.56, 0.32], [4.71, 13.54, 11.95], [9.82, 5.46, 7.16], [12.84, 14.79, 12.69], [7.86, 2.14, 5.95], [11.41, 1.03, 6.3], [1.2, 13.52, 5.1], [1.73, 5.33, 6.99], [13.54, 8.43, 1.69], [10.39, 13.77, 3.39], [9.92, 12.01, 5.52], [14.07, 1.6, 0.28], [11.65, 2.31, 1.63], [8.77, 13.68, 14.8], [0.73, 2.44, 2.47], [8.98, 3.69, 2.8], [6.9, 11.51, 3.58], [6.96, 9.97, 11.54], [1.89, 2.82, 5.63], [4.87, 2.78, 3.38], [1.7, 3.83, 12.88], [4.38, 12.29, 2.7], [8.39, 14.18, 12.1], [13.61, 12.96, 1.96], [1.77, 6.95, 14.8], [7.12, 6.0, 5.8], [12.75, 5.42, 4.39], [1.88, 1.37, 11.69], [9.48, 10.95, 8.88], [0.05, 10.7, 14.08], [7.49, 7.37, 2.0], [1.29, 12.51, 8.35], [2.16, 8.42, 7.97], [8.19, 14.78, 8.63], [12.09, 2.06, 9.57], [11.38, 3.98, 12.78], [10.9, 11.55, 14.05], [13.41, 13.03, 8.27], [5.46, 11.43, 7.74], [6.91, 1.12, 0.3], [1.74, 9.77, 2.93], [10.01, 7.89, 11.63], [13.81, 6.83, 12.48], [12.99, 4.44, 8.44], [4.42, 0.06, 6.59]]}}, "density": {"method": "The volume that VASP's r²SCAN+rVV10 gave after the learned potential's quench.", "known_error": "It was about 4% under the measured density in 32 chalcogenide glasses and films.", "g_per_cm3": 5.25}, "thermal_conductivity": {"method": "Calculated by the harmonic theory of Allen and Feldman, in r²SCAN+rVV10 without spin, by our plane-wave PAW DFT code. That relaxed the cell's atoms again at its volume, to 0.003 eV/Å, and found its force constants by perturbation theory, at 300 eV and Γ. They were interpolated to 4×4×4 wavevectors, with the long-ranged forces of the Born charges. A mode's diffusivity sums its couplings to the others by the heat flux, and we gave that sum's delta function a Gaussian's standard deviation of 0.3 meV, which is four spacings of the lower half of the modes. The modes have Bose–Einstein statistics, and the structure is frozen at every temperature. Anharmonicity, the long free paths of sound waves, any electrons' heat and a film's interfaces are left out.", "known_error": "It usually reads low, and it failed its check on changes. For about 35 chalcogenide glasses and films at room temperature, it gave a median of about 0.75 of the measured value, and 0.6 to 1.15 for eight in ten. Most bulk selenides read about 0.7, as did Ge₂Sb₂Te₅, the best-measured film, while one laboratory's films and two Te-rich glasses mostly read high. It followed the changes among bulk Ge–Ga–Se glasses, but among like tellurides it did worse than assuming none. Other temperatures are unchecked, and many such glasses soften or crystallise below 600 K.", "cautions": ["Some of these results are doubtful; see the notes after them."], "at_300_k_w_per_m_k": 0.128, "along_x_y_and_z_at_300_k_w_per_m_k": [0.142, 0.0896, 0.153], "by_temperature_w_per_m_k": {"100 K": 0.12, "150 K": 0.125, "200 K": 0.127, "250 K": 0.128, "300 K": 0.128, "400 K": 0.129, "500 K": 0.129, "600 K": 0.129}, "notes_on_the_results": {"cautions": ["In this cell, some interpolated modes away from Γ are imaginary, and are left out."]}}, "dielectric_response": {"method": "Perturbation theory in r²SCAN+rVV10 by our DFT code, on one shifted k-point, with the ions' part from the harmonic modes at Γ. One soft mode can dominate that part in a cell.", "known_error": "These weren't checked against measurements, and defect levels in a quenched cell's gap can inflate them. In 99 chalcogenide cells the electronic constant was a median 6% above that of a method in VASP, and the static one 9%. In this cell, the program warned that the k-points may be too few for this response.", "electronic_dielectric_constant": 15.4, "static_dielectric_constant": 30.7, "mean_born_charges_e": {"As": 0.86, "Te": -0.74}}, "run_times": ["r²SCAN+rVV10 relaxation, perturbation theory with a field and Allen–Feldman sums in our DFT code (100 atoms): 2,386 s on 16 vCPUs (AMD EPYC)."]}